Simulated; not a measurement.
{"formula": "ZrFe2P2", "space_group": "P-3m1", "property": "magnetic ordering temperature, exchange couplings and magnons", "method": {"name": "r²SCAN linear response, with a classical Monte Carlo", "program": "The DFT code and UppASD 6.0.2"}, "notes": ["The spins are turned slightly, with all the electrons free to relax, and the energy is mapped on E = −Σ J e·e over pairs of unit vectors, so a positive J favours parallel spins.", "The model leaves out anisotropy, which can hold a collinear order against a small gain.", "The Curie–Weiss temperature is much rougher than an ordering temperature, and can have the wrong sign where couplings compete.", "A coupling's neighbours are the number of such pairs that an atom of its first site has, on average.", "The remaining notes are on the crystal's structure and ground state.", "r²SCAN puts the magnetic metals Cr, Fe and Co too low in energy beside many of their compounds, so one that has been made can seem unstable, most of all where that element is among its competing phases.", "r²SCAN can give a metal moments that are too large, or that the real one lacks, and can choose the wrong order."], "caution": "Some of these results are doubtful; see the notes after them.", "values": {"neel_temperature_K": null, "mean_field_temperature_K": null, "curie_weiss_temperature_K": -40, "model_keeps_the_order": false, "magnon_bandwidth_meV": null, "mean_spins_with_what_they_induce_μB": {"Fe": 2.03}, "chief_couplings": [{"pair": "Fe–Fe", "distance_Å": 2.79, "neighbours": 2, "spins": "opposed", "J_meV": -19.5}, {"pair": "Fe–Fe", "distance_Å": 2.79, "neighbours": 1, "spins": "parallel", "J_meV": -8.8}, {"pair": "Fe–Fe", "distance_Å": 3.76, "neighbours": 4, "spins": "opposed", "J_meV": -15.4}, {"pair": "Fe–Fe", "distance_Å": 3.76, "neighbours": 2, "spins": "parallel", "J_meV": 1.5}, {"pair": "Fe–Fe", "distance_Å": 4.8, "neighbours": 1, "spins": "opposed", "J_meV": 8.1}, {"pair": "Fe–Fe", "distance_Å": 4.8, "neighbours": 2, "spins": "parallel", "J_meV": 4.0}, {"pair": "Fe–Fe", "distance_Å": 6.01, "neighbours": 2, "spins": "opposed", "J_meV": 8.4}, {"pair": "Fe–Fe", "distance_Å": 6.01, "neighbours": 2, "spins": "opposed", "J_meV": -3.0}, {"pair": "Fe–Fe", "distance_Å": 6.01, "neighbours": 2, "spins": "parallel", "J_meV": 1.8}, {"pair": "Fe–Fe", "distance_Å": 6.03, "neighbours": 2, "spins": "opposed", "J_meV": -3.4}, {"pair": "Fe–Fe", "distance_Å": 7.11, "neighbours": 4, "spins": "opposed", "J_meV": 2.9}, {"pair": "Fe–Fe", "distance_Å": 7.11, "neighbours": 4, "spins": "parallel", "J_meV": -1.9}, {"pair": "Fe–Fe", "distance_Å": 7.11, "neighbours": 4, "spins": "parallel", "J_meV": 1.4}, {"pair": "Fe–Fe", "distance_Å": 7.17, "neighbours": 2, "spins": "parallel", "J_meV": 9.5}, {"pair": "Fe–Fe", "distance_Å": 7.17, "neighbours": 4, "spins": "half opposed", "J_meV": 0.7}]}, "structure": {"cell": {"a": 3.761, "c": 6.033}, "sites": [["Zr", "1a", 0, 0, 0], ["Fe", "2d", "1/3", "2/3", 0.3551], ["P", "2d", "1/3", "2/3", 0.7324]], "relaxed_in": "r²SCAN", "starting_structure": "a guess, made by putting other elements into a known structure and scaling its cell"}, "ground_state": {"method": "r²SCAN", "program": "dft", "energy_above_hull_meV_per_atom": 55, "magnetic_order": "antiferromagnetic"}, "notes_on_the_results": {"notes": ["With all its spins parallel, the crystal lies 65 meV per spin above this order in r²SCAN, which is far more than in the model. So its spins don't follow the model, and none of these values can be relied on.", "In this calculation it is a metal.", "All of one atom's couplings add up to: Fe +90.1 meV. In such a sum each counts as positive where it favours this order. The model fades them out between 12 and 24 Å, and each sum is of the faded ones, though the chief couplings are given whole. Pairs that the crystal's symmetry relates have different couplings in this order, which no Heisenberg model on a rigid lattice would give. One cause may be that the order strains the cell, so that the pairs' lengths differ from those listed by up to 0.02 Å. The couplings are therefore averaged, and then add up to: Fe +32.6 meV. In the model, parallel spins lie 22 meV per spin above this order, with the structure held.", "Cooled in UppASD, the model ends in another collinear order, 9.1 meV per spin below this order. That gain is 35.9% of the cooled state's energy. In that state the Fe–Fe pairs at 3.76 Å that are opposed in this order have a mean cosine of 0.00, and the Fe–Fe pairs at 3.76 Å that are parallel in this order have a mean cosine of −1.00. That is for the averaged couplings. With those that were calculated, a small turn lowers this order's energy.", "In a classical Monte Carlo (UppASD) the cooled state orders at 87 K, against 197 K in mean field. Since that state isn't the collinear order that was calculated, neither of its temperatures is given as a value. Couplings from small turns may not hold so far from the calculated order, so they suggest only that turning some spins would lower it.", "The response is on a k-mesh of 640 points, with a smearing of 0.1 eV.", "A metal's distant couplings converge slowly. In our test on 142 metals of up to 16 atoms, by the force theorem, a k-mesh 1.5 times as fine, with the couplings faded out by 36 Å, changed the mean-field temperature by a median 1%. It changed those stiffnesses and magnon speeds that we would give as values by a median 3%, and one in ten by over 14%, and it reversed the order's stability against small turns in 9 of the metals.", "The remaining notes are on the crystal's structure and ground state.", "Another structure of this formula, one from OQMD in space group I4/mmm, lies 9 meV per atom below the crystal.", "In its magnetic order, a distortion strains the crystal by up to 0.4%, which is averaged out in the structure that is given."]}, "run_times": {"this_property": ["r²SCAN single point (10 atoms, 96 k-points, spin-polarised, light settings): 15 s on 4 vCPUs (Intel Xeon).", "r²SCAN single point with exchange couplings (10 atoms, 640 k-points, spin-polarised): 19 min on 8 vCPUs (Intel Xeon).", "UppASD, classical Heisenberg Monte Carlo temperature scan with the model's ground state (4 spins and 3,106 couplings per cell, supercells of some thousands of spins): 9.3 min on 4 vCPUs (AMD EPYC).", "Together these used 3.1 vCPU-hours."]}}